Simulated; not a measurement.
{"formula": "CsHBrF", "space_group": "Pm", "property": "relaxed structure and formation energy", "method": {"name": "r²SCAN+rVV10", "program": "dft"}, "notes": ["A learned potential took the relaxation's first steps, and DFT finished it. No distortion of lower symmetry was looked for, except any that an order of spins or orbitals brings, so the crystal may be unstable against one.", "The hull is built from a list of measured and predicted phases of these elements, in the same method. Most of those were relaxed by a learned potential and then loosely by DFT, which in a few left the potential's cell as it was.", "The formation energy leaves out zero-point energy, which matters with so much hydrogen.", "The formation energy is relative to bcc Cs, H₂ molecules, solid Br₂ and F₂ molecules.", "Our list of phases has no other structure of this formula, so none was compared.", "The gap of a halide in r²SCAN+rVV10 is typically 25 to 35% too narrow, by our tests."], "caution": "Some of these results are doubtful; see the notes after them.", "values": {"formation_energy_eV_per_atom": -1.851, "energy_above_hull_meV_per_atom": 19, "cohesive_energy_eV_per_atom": 3.22, "band_gap_eV": 4.94, "gap_is_direct": false, "least_direct_gap_eV": 4.95, "density_g_per_cm3": 3.86, "volume_Å3_per_atom": 25.03, "magnetic_order": "none", "dimensions_of_bonding": 3, "is_polar": true, "nearest_neighbours_Å": {"H–F": 0.99, "H–Br": 1.96, "Cs–F": 3.13}, "neighbours": {"Cs": "4 F (2 at 3.13 and 2 at 3.24 Å) and 6 Br (2 at 3.71, 2 at 3.73 and 2 at 3.96 Å)", "H": "1 F at 0.99 Å, facing 1 Br at 1.96 Å (F–H···Br 165°)", "Br": "1 H at 1.96 Å (bonded to another atom) and 6 Cs (2 at 3.71, 2 at 3.73 and 2 at 3.96 Å)", "F": "1 H at 0.99 Å and 4 Cs (2 at 3.13 and 2 at 3.24 Å)"}, "lowest_mixture_of_other_formulas": [{"formula": "CsH3F4", "space_group": "R-3c", "share_of_atoms": 0.5, "formation_energy_eV_per_atom": -2.111, "structure_is_by_analogy": true}, {"formula": "CsBr", "space_group": "Pm-3m", "share_of_atoms": 0.25, "formation_energy_eV_per_atom": -2.06, "structure_is_from": "the Materials Project"}, {"formula": "CsHBr2", "space_group": "Pnma", "share_of_atoms": 0.25, "formation_energy_eV_per_atom": -1.199, "structure_is_from": "our own calculations"}], "energy_above_that_mixture_meV_per_atom": 19}, "structure": {"cell": {"a": 5.768, "b": 4.194, "c": 4.34, "beta": 107.52}, "sites": [["Cs", "1a", 0, 0, 0], ["H", "1b", 0.3433, 0.5, 0.5489], ["Br", "1b", 0.6054, 0.5, 0.3462], ["F", "1b", 0.1848, 0.5, 0.5913]], "relaxed_in": "r²SCAN+rVV10", "before_relaxation": {"source": "a calculated one from the Alexandria database", "space_group": "Pm", "cell": {"a": 5.295, "b": 4.649, "c": 5.45, "beta": 98.2}, "sites": [["Cs", "1a", 0, 0, 0], ["H", "1b", 0.2191, 0.5, 0.5169], ["Br", "1b", 0.4762, 0.5, 0.8157], ["F", "1b", 0.0756, 0.5, 0.3753]]}}, "notes_on_the_results": {"notes": ["The crystal's relaxation moved far from the starting structure.", "The crystal's strongest bonds, judged by their lengths, formed layers before its relaxation, and now form a three-dimensional network. A bond that joins them, Cs–F, has shortened from 4.19 to 3.24 Å.", "No moments survive from a start with parallel spins.", "The band gap is indirect, from a point near k = (0.13, 0, −0.32) to Γ. The least direct gap lies at Γ. Here k is in the reciprocal axes of the conventional cell."], "on_the_method": {"known_error": "On compounds with a large volume per atom in our tests, it missed measured formation enthalpies by 0.06 eV per atom and volumes by 1.7% on average. Its competing phases and elements may have used any of our builds. Put on one zero, their energies agreed within 0.13 meV per atom in nine of ten, but about one magnetic run in fifty ended in another state."}}, "run_times": {"relaxation_and_ground_state": ["The learned potential PET-MAD, first guess at the structure, which DFT may not use (4 atoms): 10 s on 4 vCPUs (AMD EPYC).", "r²SCAN+rVV10 single point, 2 runs (4 atoms): 5 s (80 k-points, spin-polarised) and 12 s (420 k-points) on 4 vCPUs.", "r²SCAN+rVV10 relaxation, 2 runs (4 atoms): 8 s (90 k-points, 2 steps) and 40 s (80 k-points, 17 steps) on 4 vCPUs (Intel Xeon).", "r²SCAN+rVV10 single point with band energies, 2 runs (4 atoms, 90 k-points): 8 s (bands at 21 k-points) and 20 s (bands at 181 k-points) on 4 vCPUs (Intel Xeon).", "Together these used 6.9 vCPU-minutes."]}}